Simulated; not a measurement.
{"formula": "SrLaCuSe3", "space_group": "Cmcm", "property": "spin–orbit splittings at the band edges", "method": {"name": "r²SCAN with spin–orbit coupling", "program": "dft", "known_error": "In our tests on 11 semiconductors with no atom heavier than tellurium, r²SCAN's split-off energies were typically 5% under the measured ones (in Carrier and Wei, arXiv:cond-mat/0403409), while its gaps are usually too narrow, and its spin splittings have had only one test against measurement (Sakano et al., arXiv:1205.3005)."}, "notes": ["The bands, and so the gap, were made self-consistent with spin–orbit coupling, with no atom moved.", "The crystal has an inversion, which with time reversal keeps every level twofold, so no band's spins are split.", "Coordinates of k are in the reciprocal axes of the conventional cell.", "The remaining notes are on the crystal's structure and ground state.", "r²SCAN+rVV10 puts Cu's and Ag's filled d levels too high, so such a compound's gap is typically 0.6 to 1.1 eV too narrow, and can close."], "caution": "The crystal's structure or ground state is in some doubt; see the notes after the results.", "structure": {"cell": {"a": 4.183, "b": 13.425, "c": 11.145}, "sites": [["Sr", "4c", 0, 0.2503, 0.25], ["La", "4a", 0, 0, 0], ["Cu", "4c", 0, 0.5297, 0.25], ["Se", "4c", 0, 0.9225, 0.25], ["Se", "8f", 0, 0.3558, 0.5788]], "relaxed_in": "r²SCAN+rVV10", "starting_structure": "a calculated one from the Open Quantum Materials Database"}, "values": {"r²SCAN_gap_without_the_coupling_eV": 1.54, "r²SCAN_gap_with_the_coupling_eV": 1.48, "valence_top_at": "Γ", "conduction_bottom_at": "zone-boundary point k = (0, 1, 0)", "valence_split_off_energy_eV": 0.15, "valence_spin_splitting_meV": 0, "valence_spin_splitting_coefficient_α_eV_Å": 0, "conduction_spin_splitting_meV": 0, "conduction_spin_splitting_coefficient_α_eV_Å": 0}, "ground_state": {"method": "r²SCAN+rVV10", "program": "dft", "energy_above_hull_meV_per_atom": 21, "magnetic_order": "none"}, "notes_on_the_results": {"notes": ["Without the coupling, the valence edge at Γ has three levels within 16 meV. With it, the second pair of levels there lies 14 meV lower than the first, and the third 160 meV lower. That fits one threefold level which the crystal field has split, with a split-off energy of 153 meV, though the levels' orbitals weren't examined.", "Without the coupling, the conduction edge isn't a threefold level that lies clear of the other bands, so it gets no split-off energy.", "The remaining notes are on the crystal's structure and ground state.", "The crystal lies 21 meV per atom above another structure of this formula, one built by analogy with a form of SrLaCuS₃, in space group Pnma."]}, "run_times": {"this_property": ["r²SCAN single point, 2 runs (12 atoms): 8 s (40 k-points) and 22 s (144 k-points) on 4 vCPUs (AMD EPYC).", "r²SCAN single point with band energies, 2 runs (12 atoms, 40 k-points): 13 s (bands at 8 k-points) and 22 s (bands at 52 k-points) on 4 vCPUs (AMD EPYC).", "r²SCAN+SOC single point with band energies (12 atoms, 40 k-points, with a search for the band edges over many further k-points): 33 s on 16 vCPUs (AMD EPYC).", "Together these used 13 vCPU-minutes."]}}